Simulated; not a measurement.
{"formula": "Ga2SbAs", "space_group": "I-42d", "property": "point defect", "of": {"defect": "interstitial As"}, "method": {"name": "HSE06 supercell at one k-point, with the atoms held where r²SCAN+rVV10 left them after a search in PBEsol, and corrected for its size", "program": "VASP 6.6.1, with our DFT code for the band gap and the permittivities, our DFT code for the step to the valence-band top, and pydefect 0.10.1 for the correction", "known_error": "This sort of defect wasn't checked systematically, but donors' levels deeper than 0.1 eV were 0.3 eV from measured ones on average, and anion vacancies' 0.5 eV. Any check of this hybrid's levels against measurement, here or in the notes, used r²SCAN's step from the supercell's highest filled level to the valence-band top. None was repeated with the hybrid's own step, which is used here. That step is calculated in our DFT code, and is taken to be the same in VASP."}, "notes": ["Charges from +1 to −3 were calculated, in a supercell of 48 atoms whose images lie 11.0 Å apart. There, at one mean-value k-point, away from Γ, VASP relaxed 16 defect structures with PBEsol, and then, with r²SCAN+rVV10, the best at each charge that the defect held. A relaxation stops, often at its first step in the second functional, once it is predicted to gain under 4 meV more in the first or 8 meV in the second, and that gain is counted. One that runs out of steps may have up to 50 meV left. The size correction (after Kumagai and Oba) uses a static permittivity of 15.0 to 15.2 by axis.", "Only its likeliest places were calculated, so a lower one may have been missed. Only the nearest neighbours are listed, so longer bonds may be left out.", "The remaining notes are on the crystal's structure and ground state.", "Without spin–orbit coupling, a narrow gap in r²SCAN+rVV10 of a compound of Sb, Te, Hg or Tl can be too wide as well as too narrow.", "With spin–orbit coupling a gap in r²SCAN+rVV10 is usually too narrow, so it needn't be nearer the real one than the gap without."], "structure": {"cell": {"a": 5.88, "c": 11.717}, "sites": [["Ga", "8d", 0.2749, 0.25, 0.125], ["Sb", "4a", 0, 0, 0], ["As", "4b", 0, 0, 0.5]], "relaxed_in": "r²SCAN+rVV10", "starting_structure": "a calculated one from the Alexandria database"}, "values": {"host_band_gap_eV": 1.07, "stable_charges": [1, -1], "transition_levels": [{"charges": "+1/-1", "above_valence_band_eV": 0.63, "below_conduction_band_eV": 0.43}]}, "ground_state": {"method": "r²SCAN+rVV10", "program": "our DFT code", "energy_above_hull_meV_per_atom": 17, "magnetic_order": "none"}, "notes_on_the_results": {"notes": ["VASP then ran HSE06 on three of the defect's structures and on the perfect cell, with the atoms held. Those are the states that were stable in r²SCAN or might become so, and the hybrid hasn't tested any other charge. The valence-band top is the perfect cell's highest level, moved by HSE06's own step from its k-point to the true top, and the gap of 1.1 eV is HSE06's by our DFT code. These values leave out spin–orbit coupling, which narrows the ground state's gap by 0.15 eV. The step from the perfect cell's highest filled level to the valence-band top is 0.28 eV, by two HSE06 runs in our DFT code on r²SCAN+rVV10's structures: the perfect supercell at its one k-point, and the crystal's own cell on a k-mesh. Having only one k-point shifts that level, usually downwards through the exact exchange, and counting the step from it cancels that error.", "As the Fermi level rises through the gap, the defect's charge goes from +1 to −1. (+1/−1) lies 0.63 eV above the valence-band top and 0.43 eV below the conduction-band bottom. It takes more than one electron at once (negative U), and there the charge 0 lies 0.12 eV higher.", "Counting from the valence-band top, the study from r²SCAN+rVV10's energies, in the same gap, has (+1/−1) at 0.52 eV.", "At a charge of −1, it has 2 Ga at 2.36 to 2.39 Å and 1 As at 2.39 Å, and one As atom has moved 1.4 Å away from it. At a charge of +1, it has 1 Ga at 2.34 Å and 2 Sb at 2.58 to 2.63 Å."]}, "run_times": {"this_property": ["Our DFT code, r²SCAN single point, 2 runs (8 atoms): 12 s (200 k-points) and 13 s (75 k-points) on 4 vCPUs.", "Our DFT code, r²SCAN single point with band energies, 3 runs (8 atoms): from 8 s (5×5×5 k-mesh, bands at 4 k-points) to 15 s (147 k-points, bands at 3 k-points) on 4 vCPUs (Intel Xeon), summing to 37 s.", "Our DFT code, HSE06 single point with band energies (8 atoms, 75 k-points, bands at 2 k-points): 61 s on 16 vCPUs (AMD EPYC).", "Our DFT code, r²SCAN DFPT Γ-point phonons, permittivity and Born charges with their ground state (8 atoms, 200 k-points, further k-points of its own for the field's response): 78 s on 16 vCPUs (AMD EPYC).", "pydefect, finite-size charge corrections, 19 runs: 1 to 3 s each on 4 vCPUs, summing to 43 s.", "Our DFT code, HSE06 single point of the perfect supercell for the step to the valence-band top (48 atoms, 1 k-point): 79 s on 16 vCPUs (Intel Xeon).", "Our DFT code, HSE06 single point with band edges for the step to the valence-band top (8 atoms, 125 k-points): 50 s on 16 vCPUs (Intel Xeon).", "Its runs, timed or not, include those on the perfect crystal, and the semilocal search for the defect's structures."]}}